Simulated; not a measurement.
{"formula": "Cs2Mg3SnAs4", "space_group": "Cm", "property": "band gap", "method": {"name": "HSE06, without phonons or spin–orbit coupling, but for the values that name the coupling", "program": "dft", "known_error": "In our tests on 27 semiconductors to which it gave under 1 eV, HSE06 missed the measured gap by 0.2 eV on average."}, "notes": ["The change that spin–orbit coupling makes to the gap is from HSE06 made self-consistent with it.", "In our tests on 16 gaps under 4 eV, HSE06 with the coupling was 0.2 eV narrower than measured on average, and it can be 1 eV narrower in an ionic crystal."], "caution": "Some of these results are doubtful; see the notes after them.", "structure": {"cell": {"a": 19.225, "b": 4.409, "c": 7.654, "beta": 113.5}, "sites": [["Cs", "2a", 0, 0, 0], ["Cs", "2a", 0.4961, 0, 0.5054], ["Mg", "2a", 0.1826, 0, 0.8412], ["Mg", "2a", 0.2907, 0, 0.615], ["Mg", "2a", 0.6804, 0, 0.3628], ["Sn", "2a", 0.7994, 0, 0.1513], ["As", "2a", 0.1407, 0, 0.4767], ["As", "2a", 0.3457, 0, 0.014], ["As", "2a", 0.6509, 0, 0.9892], ["As", "2a", 0.8447, 0, 0.5215]], "relaxed_in": "r²SCAN+rVV10", "starting_structure": "a calculated one, made by putting other elements into a structure from the Materials Project or the Crystallography Open Database and relaxing it with the learned potential PET-OMat"}, "values": {"band_gap_eV": 0.35, "gap_type": "direct", "valence_top_at": "Γ", "conduction_bottom_at": "Γ", "least_direct_gap_eV": 0.35, "band_gap_with_spin_orbit_eV": 0.28, "least_direct_gap_with_spin_orbit_eV": 0.28}, "ground_state": {"method": "r²SCAN+rVV10", "program": "dft", "energy_above_hull_meV_per_atom": 3, "band_gap_eV": 0.08, "band_gap_with_spin_orbit_eV": 0.0, "magnetic_order": "none"}, "notes_on_the_results": {"notes": ["In so narrow a gap the coupling may have inverted the bands, which this calculation doesn't check."]}, "run_times": {"this_property": ["HSE06 single point with band energies, 8 runs (10 atoms): from 14 s (15 k-points, bands at 5 k-points) to 74 s (48 k-points, bands at 5 k-points) on 16 vCPUs, summing to 4.8 min.", "HSE06+SOC single point (10 atoms, 36 k-points): 2.2 min on 16 vCPUs (AMD EPYC).", "HSE06+SOC single point with band energies, 2 runs (10 atoms, 36 k-points, bands at 5 k-points): 3.4 to 5.1 min each on 32 vCPUs (Intel Xeon).", "Together these used 6.4 vCPU-hours."]}}